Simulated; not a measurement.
{"formula": "SbPO2F6", "space_group": "P-1", "property": "relaxed structure and formation energy", "method": {"name": "r²SCAN+rVV10", "program": "dft", "known_error": "On crystals of molecules or chains in our tests, it missed measured formation enthalpies by 0.07 eV per atom and volumes by 3% on average; but in 131 F-rich crystals, r²SCAN+rVV10, mostly without a U, made every volume smaller than the measured one, by 6% on average. Its competing phases and elements may have used any of our builds. Put on one zero, their energies agreed within 0.13 meV per atom in nine of ten, but about one magnetic run in fifty ended in another state."}, "notes": ["A learned potential took the relaxation's first steps, and DFT finished it. No distortion of lower symmetry was looked for, except any that an order of spins or orbitals brings, so the crystal may be unstable against one.", "The values with spin–orbit coupling rest on a further run, with no atom moved. All the others leave it out.", "The hull is built from a list of measured and predicted phases of these elements, in the same method. Most of those were relaxed by a learned potential and then loosely by DFT, which in a few left the potential's cell as it was.", "The cohesive energy is relative to free atoms, and not to free molecules.", "A label such as O1 counts that element's sites, in the structure's order.", "Our list of phases has no other structure of this formula, so none was compared.", "In a crystal of molecules, the gap in r²SCAN+rVV10 was typically 35 to 45% narrower than by G₀W₀ in our tests."], "structure": {"cell": {"a": 5.412, "b": 7.226, "c": 7.145, "alpha": 87.62, "beta": 77.6, "gamma": 84.26}, "sites": [["Sb", "2i", 0.0843, 0.2386, 0.2496], ["P", "2i", 0.2735, 0.8032, 0.3289], ["O", "2i", 0.054, 0.7263, 0.4664], ["O", "2i", 0.2885, 0.0099, 0.3263], ["F", "2i", 0.1126, 0.5476, 0.8038], ["F", "2i", 0.1801, 0.9138, 0.7432], ["F", "2i", 0.2277, 0.1845, -0.0064], ["F", "2i", 0.2657, 0.7388, 0.1315], ["F", "2i", 0.3512, 0.3724, 0.2778], ["F", "2i", 0.4781, 0.2862, 0.6314]], "relaxed_in": "r²SCAN+rVV10", "before_relaxation": {"source": "a calculated one from the Materials Project", "space_group": "P-1", "cell": {"a": 5.7, "b": 7.558, "c": 7.616, "alpha": 88.35, "beta": 76.16, "gamma": 83.43}, "sites": [["Sb", "2i", 0.0825, 0.2306, 0.2559], ["P", "2i", 0.2701, 0.8079, 0.3326], ["O", "2i", 0.0647, 0.7364, 0.4713], ["O", "2i", 0.2827, 0.007, 0.3251], ["F", "2i", 0.1093, 0.5607, 0.7905], ["F", "2i", 0.1657, 0.918, 0.7455], ["F", "2i", 0.2364, 0.1834, 0.01], ["F", "2i", 0.258, 0.737, 0.1484], ["F", "2i", 0.3331, 0.358, 0.2937], ["F", "2i", 0.4836, 0.278, 0.6409]]}}, "values": {"formation_energy_eV_per_atom": -2.507, "energy_above_hull_meV_per_atom": 0, "cohesive_energy_eV_per_atom": 4.24, "band_gap_eV": 5.6, "gap_is_direct": false, "least_direct_gap_eV": 5.62, "density_g_per_cm3": 3.65, "volume_Å3_per_atom": 13.57, "magnetic_order": "none", "formation_energy_with_spin_orbit_eV_per_atom": -2.502, "band_gap_with_spin_orbit_eV": 5.6, "least_direct_gap_with_spin_orbit_eV": 5.63, "dimensions_of_bonding": 0, "is_polar": false, "nearest_neighbours_Å": {"P–O": 1.5, "P–F": 1.51, "Sb–F": 1.86}, "neighbours": {"Sb": "4 F (1 at 1.86, 2 at 1.87 and 1 at 1.88 Å) and 2 O at 2.02 Å [SbF₄O₂ octahedron, angles 86 to 95°]", "P": "2 O at 1.50 and 1.51 Å and 2 F at 1.51 Å", "O1 and O2": "1 P at 1.50 to 1.51 Å and 1 Sb at 2.02 Å (P–O–Sb 132 to 136°)", "F1, F2, F3 and F5": "1 Sb at 1.86 to 1.88 Å", "F4 and F6": "1 P at 1.51 Å"}, "lowest_mixture_of_other_formulas": [{"formula": "SbPOF8", "space_group": "P2_1/c", "share_of_atoms": 0.825, "formation_energy_eV_per_atom": -2.583, "structure_is_from": "the Materials Project"}, {"formula": "SbO(PO4)", "space_group": "C2/c", "share_of_atoms": 0.175, "formation_energy_eV_per_atom": -1.989, "structure_is_from": "the Materials Project"}], "energy_above_that_mixture_meV_per_atom": -27}, "notes_on_the_results": {"notes": ["Through its 2 O and 4 F, Sb shares corners with 2 P. Through its 2 O and 2 F, P shares corners with 2 Sb.", "The strongest bonds, judged by their lengths, form separate Sb₂P₂O₄F₁₂ groups, and the shortest contact between those is F–F at 2.72 Å.", "The formation energy is relative to rhombohedral Sb, black P (measured enthalpies usually start from red P or else from white P, which lies higher), O₂ molecules and F₂ molecules.", "No moments survive from a start with parallel spins.", "The band gap is indirect, from the zone-boundary point k = (0, 0.5, 0) to Γ. The least direct gap lies at Γ. Here k is in the reciprocal axes of the conventional cell."]}, "run_times": {"relaxation_and_ground_state": ["The learned potential PET-MAD, first guess at the structure, which DFT may not use (20 atoms): 20 s on 4 vCPUs (Intel Xeon).", "r²SCAN+rVV10 single point, 2 runs (20 atoms): 7 s (24 k-points) and 20 s (36 k-points, spin-polarised) on 4 vCPUs (Intel Xeon).", "r²SCAN+rVV10 relaxation (20 atoms, 36 k-points, 10 steps): 21 s on 16 vCPUs (Intel Xeon).", "r²SCAN+rVV10 relaxation (20 atoms, 160 k-points, 2 steps): 3 s on one H100 GPU.", "r²SCAN+rVV10 single point with band energies, 2 runs (20 atoms, 40 k-points): 13 s (bands at 30 k-points) and 73 s (bands at 154 k-points) on 4 vCPUs.", "r²SCAN+rVV10+SOC single point with band energies (20 atoms, 24 k-points, bands at 15 k-points): 37 s on 4 vCPUs (Intel Xeon 6975P-C).", "Together these used 17 vCPU-minutes and 3 s of an H100."]}}